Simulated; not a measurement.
{"formula": "Ca3PtGe3", "space_group": "C2/m", "property": "relaxed structure and formation energy", "method": {"name": "r²SCAN", "program": "dft", "known_error": "On alloys and other crystals with few anions or none in our tests, it missed measured formation enthalpies by 0.05 eV per atom and volumes by 1.5% on average. Its competing phases and elements may have used any of our builds. Put on one zero, their energies agreed within 0.13 meV per atom in nine of ten, but about one magnetic run in fifty ended in another state."}, "notes": ["A learned potential took the relaxation's first steps, and DFT finished it. No distortion of lower symmetry was looked for, except any that an order of spins or orbitals brings, so the crystal may be unstable against one.", "The values with spin–orbit coupling rest on a further run, with no atom moved. All the others leave it out.", "The hull is built from a list of measured and predicted phases of these elements, in the same method. Most of those were relaxed by a learned potential and then loosely by DFT, which in a few left the potential's cell as it was.", "In our tests the cohesive energies of 22 transition metals missed by 0.4 eV per atom on average, and a compound carries its elements' errors in proportion.", "The states at the Fermi level are averaged over about 0.1 eV.", "A label such as Ca1 counts that element's sites, in the structure's order.", "The formation energy is relative to fcc Ca, fcc Pt and diamond Ge.", "Our list of phases has no other structure of this formula, so none was compared."], "structure": {"cell": {"a": 10.68, "b": 4.419, "c": 14.225, "beta": 110.38}, "sites": [["Ca", "4i", 0.0345, 0, 0.3815], ["Ca", "4i", 0.1009, 0, 0.922], ["Ca", "4i", 0.2442, 0, 0.2318], ["Pt", "4i", 0.2486, 0, 0.608], ["Ge", "4i", 0.361, 0, 0.4615], ["Ge", "4i", 0.3916, 0, 0.9238], ["Ge", "4i", 0.4606, 0, 0.7677]], "relaxed_in": "r²SCAN", "before_relaxation": {"source": "a guess, made by putting other elements into another crystal's structure, and relaxing or resizing it with learned potentials", "space_group": "C2/m", "cell": {"a": 10.681, "b": 4.432, "c": 14.317, "beta": 110.24}, "sites": [["Ca", "4i", 0.0314, 0, 0.3812], ["Ca", "4i", 0.1004, 0, 0.922], ["Ca", "4i", 0.2437, 0, 0.2321], ["Pt", "4i", 0.2513, 0, 0.6082], ["Ge", "4i", 0.3583, 0, 0.4617], ["Ge", "4i", 0.391, 0, 0.9243], ["Ge", "4i", 0.4592, 0, 0.7673]]}}, "values": {"formation_energy_eV_per_atom": -0.868, "energy_above_hull_meV_per_atom": 0, "cohesive_energy_eV_per_atom": 4.23, "band_gap_eV": 0.0, "states_at_fermi_level_per_eV_per_atom": 0.27, "unenhanced_sommerfeld_coefficient_mJ_per_K2_per_mol_of_atoms": 0.64, "density_g_per_cm3": 5.63, "volume_Å3_per_atom": 22.48, "magnetic_order": "none", "formation_energy_with_spin_orbit_eV_per_atom": -0.861, "band_gap_with_spin_orbit_eV": 0.0, "states_at_fermi_level_with_spin_orbit_per_eV_per_atom": 0.26, "dimensions_of_bonding": 3, "is_polar": false, "nearest_neighbours_Å": {"Pt–Ge": 2.53, "Ge–Ge": 2.56, "Ca–Ge": 3.06}, "neighbours": {"Ca1": "7 Ge at 3.06 to 3.33 Å, 4 Pt (1 at 3.08, 2 at 3.17 and 1 at 3.24 Å) and 4 Ca (1 at 3.59, 1 at 3.69 and 2 at 3.80 Å)", "Ca2": "7 Ge at 3.09 to 3.15 Å and 6 Ca at 3.57 to 3.88 Å", "Ca3": "6 Ge (1 at 3.06, 4 at 3.11 and 1 at 3.15 Å), 2 Pt at 3.16 Å and 6 Ca at 3.57 to 3.86 Å", "Pt": "4 Ge (2 at 2.53, 1 at 2.59 and 1 at 2.74 Å) and 6 Ca at 3.08 to 3.24 Å", "Ge1": "3 Pt (2 at 2.53 and 1 at 2.74 Å), 1 Ge at 2.78 Å and 6 Ca (3 at 3.06, 1 at 3.27 and 2 at 3.33 Å)", "Ge2": "2 Ge at 2.56 and 2.57 Å (106° apart) and 7 Ca at 3.09 to 3.15 Å", "Ge3": "1 Ge at 2.57 Å, 1 Pt at 2.59 Å (Ge–Ge–Pt 109°) and 7 Ca (2 at 3.08, 4 at 3.11 and 1 at 3.15 Å)"}, "shortest_distances_of_other_pairs_Å": {"Pt–Pt": 3.79}, "lowest_mixture_of_other_formulas": [{"formula": "Ca2PtGe2", "space_group": "C2/m", "share_of_atoms": 0.714, "formation_energy_eV_per_atom": -0.9, "structure_is_from": "OQMD"}, {"formula": "CaGe", "space_group": "Cmcm", "share_of_atoms": 0.286, "formation_energy_eV_per_atom": -0.757, "structure_is_from": "the Materials Project"}], "energy_above_that_mixture_meV_per_atom": -9}, "notes_on_the_results": {"notes": ["The relaxed crystal is itself among the listed phases, one built by analogy with a form of Nd₃PtGe₃.", "No moments survive from a start with parallel spins.", "Its electrons could fill whole bands, but these overlap the next by at least 1.60 eV."]}, "run_times": {"relaxation_and_ground_state": ["The learned potential PET-MAD, first guess at the structure, which DFT may not use (14 atoms): 15 s on 4 vCPUs (Intel Xeon).", "r²SCAN single point, 2 runs (14 atoms): 21 s (120 k-points, light settings) and 26 s (36 k-points, spin-polarised) on 4 vCPUs (AMD EPYC).", "r²SCAN single point, 2 runs (14 atoms): 13 s (120 k-points, spin-polarised, light settings) and 16 s (288 k-points) on 16 vCPUs (AMD EPYC).", "r²SCAN relaxation (14 atoms, 144 k-points, 5 steps): 15 s on 16 vCPUs (AMD EPYC).", "r²SCAN single point with band energies (14 atoms, 144 k-points, bands at 232 k-points): 29 s on 16 vCPUs (AMD EPYC).", "r²SCAN single point with density of states (14 atoms, 98 k-points, 784-point k-mesh for the density of states): 21 s on 16 vCPUs (AMD EPYC).", "r²SCAN+SOC single point with density of states (14 atoms, 98 k-points, 784-point k-mesh for the density of states): 80 s on 16 vCPUs (AMD EPYC).", "Together these used 51 vCPU-minutes."]}}